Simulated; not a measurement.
{"formula": "Y2PdGe2", "space_group": "C2/m", "property": "band gap", "method": {"name": "HSE06, without phonons or spin–orbit coupling", "program": "dft", "known_error": "In our tests HSE06 closed several narrow gaps, of up to 0.3 eV, and an optical one of 0.75 eV. A zero can also be false where the real crystal has a lower symmetry."}, "notes": ["The remaining notes are on the crystal's structure and ground state.", "r²SCAN can give a metal moments that are too large, or that the real one lacks, and can choose the wrong order."], "structure": {"cell": {"a": 10.615, "b": 4.31, "c": 10.294, "beta": 117.74}, "sites": [["Y", "4i", 0.0076, 0, 0.3273], ["Y", "4i", 0.1861, 0, 0.1056], ["Pd", "4i", 0.2752, 0, 0.6466], ["Ge", "4i", 0.3626, 0, 0.4336], ["Ge", "4i", 0.4787, 0, 0.1163]], "relaxed_in": "r²SCAN", "starting_structure": "a calculated one from the Alexandria database"}, "values": {"band_gap_eV": 0.0, "sizes_of_the_largest_moments_within_atomic_spheres_μB": {"Y": 0.15}}, "ground_state": {"method": "r²SCAN", "program": "dft", "energy_above_hull_meV_per_atom": 13, "band_gap_eV": 0.0, "magnetic_order": "ferromagnetic"}, "notes_on_the_results": {"notes": ["Neither spin has a gap at the Fermi level in HSE06."]}, "run_times": {"this_property": ["HSE06 single point with band energies (10 atoms, 100 k-points, bands at 12 k-points, spin-polarised): 75 s on 16 vCPUs (AMD EPYC)."]}}